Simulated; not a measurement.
{"step": "cyclo[CCCHCHCH]* → cyclo[CCCCHCH]* + H*", "face": "ScSi(010)", "about": "Part of a network of reactions for the thermal atomic layer deposition of ScSi on itself. The slab was cut from the crystal at rev-vdW-DF2's lattice (a = 3.975, b = 9.870, c = 3.658 Å), and is 7.6 Å thick, with its lowest 50% of atoms held and Sc and Si outermost. In rev-vdW-DF2 it had the lowest surface energy of 26 endings of 9 low-index faces that aren't polar, each in its smallest cell, at chemical potentials midway between those of the film's equilibria with its two neighbouring solids. In rev-vdW-DF2's tests of this slab with Cl, CO and an adatom, a finer k-mesh than the energies' moved an energy of adsorption by up to 0.01 eV (0.6%), a wider cell (where the site was the same) by 0.007 eV (0.3%), and more held layers by 0.02 eV (1.1%), where the percentages are of those energies' mean size. Its low work function can bring the program's warning of density in the vacuum, but 7.5 Å more vacuum moved the energies of HN(CH₃)₂, CH₃ and Br by at most 0.001 eV (0.1% of their binding).", "method": "Plane-wave PAW DFT in our DFT code. rev-vdW-DF2 made the structures and vibrations, from starts that learned potentials proposed, and r²SCAN+rVV10, optB88-vdW and RPBE are single points on those structures. optB88-vdW is close kin to rev-vdW-DF2, so their agreement shows little, and RPBE has no dispersion, so it binds large fragments too weakly. A star marks what is adsorbed. Each fragment is alone in its cell on a clean face, where a film that grows is crowded and rough. Energies are electronic, with no zero-point energy unless they say so. The slab is Sc32Si32, with its lowest 32 atoms held, in a cell of 1.16 nm² by 25 Å, with a dipole correction. Its k-mesh is 2×2 shifted for structures and 3×3 for energies, which are extrapolated from a Gaussian smearing of 0.2 eV. Each energy had a search for lower electronic states. rev-vdW-DF2's also tested for a magnet, and the other methods have spin only where it found one. Wavenumbers are with the slab held still, so by the reduced mass the stretch of a bond to one of its atoms is too low, by up to about half where that atom is much the lighter. Reactants and products are each at their lowest found, and apart, from runs that aren't among those timed here. Atoms count as bonded within 1.22 times the sum of their covalent radii plus 0.1 Å, and hollows of different stacking aren't told apart.", "search": "The learned potential PET-MAD began 18 scans and 40 guesses with the bonds half made, and refined the lowest, which it also tried at 24 other places. Another learned potential climbed from 32 copies of the lowest tops. DFT tried 2 of the lowest paths, and a lower one may exist. Moves between sites and conformers are taken to be faster than the step. One calculator jumped between all these structures, which is the likely cause of any warning on its trajectory's energy.", "known_errors": ["Against 15 barriers of small molecules on Ru, Rh, Ir and NiAl, derived from measurements (three are those of functionals that match molecular beams, one of them RPBE), the mean absolute error was 0.41 eV (46% of the mean size) in rev-vdW-DF2, 0.50 (55%) in r²SCAN+rVV10, 0.35 (39%) in optB88-vdW and 0.16 (18%) in RPBE. On average rev-vdW-DF2 put the 7 from the gas 0.56 eV (77%) too low, the 5 splittings on the surface 0.29 eV (31%) too low and the 3 recombinations 0.28 eV (22%) too high. In rev-vdW-DF2, 29 differences between them of over 0.2 eV (0.87 on average) were 58% off, and 86% had the right sign. So rev-vdW-DF2 missed our pass mark (0.2 eV and 25%, with differences under 50% off and 85% right in sign). RPBE met it. Trends between faces are barely tested. No measured case had a halogen, a precursor or a large ligand, or was on Mo or a silicide.", "A random 162 steps were searched again on PET-MAD alone, about three times as hard and from another seed. In rev-vdW-DF2 its top was over 0.1 eV lower (about 14% of a typical barrier) in 24, and that much higher in 11. Only 10 of the lower ones were converged saddles that lead to the products, and those were at most 0.5 eV lower.", "As a test of the program alone, VASP made r²SCAN+rVV10 single points on the same structures for 1099 steps of smaller fragments without spin. Its barriers differed from our DFT code's by a mean 0.004 eV (0.6% of their mean size), and by at most 0.03."], "outcome": "The top is a saddle that was converged on DFT's forces, with a negative curvature along its mode. DFT relaxations from its two sides gave the structures before and after it. Those could stop at 0.05 eV/Å, so either may be a shelf and no true minimum.", "top_above_the_reactants_eV": {"rev-vdW-DF2": 1.38, "r²SCAN+rVV10": 1.43, "optB88-vdW": 1.38, "RPBE": 1.43, "range": "0.05 eV, 4% of their mean size (0.05 eV without RPBE)"}, "reaction_energy_eV": {"rev-vdW-DF2": 0.27, "r²SCAN+rVV10": 0.25, "optB88-vdW": 0.2, "RPBE": 0.27, "range": "0.07 eV, 28% of their mean size (0.07 eV without RPBE)", "signs": "agree"}, "rates": {"about": "By transition-state theory, at kT/h over the highest in free energy of the top and the two sides, with no tunnelling, diffusion or count of equivalent paths. Where two fragments meet, a constant is per site, and is to be multiplied by both coverages. The adsorbate's atoms vibrate harmonically on a rigid slab, with imaginary modes and those under 50 cm⁻¹ raised to that, which understates the entropy of what is loosely bound.", "°C": [200, 300, 400], "forward": {"rev-vdW-DF2_zero_point_change_to_the_top_eV": -0.13, "rev-vdW-DF2_prefactor_over_the_top_at_300_°C_per_s": "2.6e+12", "log10_rate_constant_per_s": {"rev-vdW-DF2": [-0.9, 1.5, 3.1], "r²SCAN+rVV10": [-1.4, 1.0, 2.8], "optB88-vdW": [-0.9, 1.5, 3.1], "RPBE": [-1.4, 1.0, 2.7], "range": [0.5, 0.5, 0.4], "range_without_RPBE": [0.5, 0.5, 0.3]}}, "backward": {"rev-vdW-DF2_zero_point_change_to_the_top_eV": 0.0, "rev-vdW-DF2_prefactor_over_the_top_at_300_°C_per_s": "3.9e+12", "log10_rate_constant_per_s": {"rev-vdW-DF2": [0.7, 2.8, 4.3], "r²SCAN+rVV10": [0.1, 2.3, 3.8], "optB88-vdW": [0.0, 2.2, 3.8], "RPBE": [0.2, 2.3, 3.9], "range": [0.7, 0.6, 0.5], "range_without_RPBE": [0.7, 0.6, 0.5]}}}, "in_rev-vdW-DF2": {"apart": {"cyclo[CCCHCHCH]*": "C to 2 Sc and 1 Si (×2); C to 1 Sc (×2)", "cyclo[CCCCHCH]*": "C to 2 Sc and 1 Si; C to 2 Sc (×2); C to 1 Sc (×2)", "H*": "H to 2 Sc"}, "along_the_path": {"before": {"eV_against_the_top_on_the_structures_mesh": -1.11, "parting_C3–H4_Å": 1.1, "bonded": "C to 2 Sc (×2); C to 2 Sc and 1 Si; H to 1 Sc; C to 1 Sc (×2)"}, "top": {"eV_against_the_top_on_the_structures_mesh": 0.0, "parting_C3–H4_Å": 1.66, "bonded": "C to 2 Sc (×2); C to 2 Sc and 1 Si; H to 2 Sc and 1 Si; C to 1 Sc (×2)"}, "after": {"eV_against_the_top_on_the_structures_mesh": -0.02, "parting_C3–H4_Å": 1.96, "bonded": "C to 2 Sc (×2); C to 2 Sc and 1 Si; H to 2 Sc and 1 Si; C to 1 Sc (×2)"}}, "at_the_top": {"bonds_to_the_slab_Å": {"C1–Sc(s)": [2.17, 2.47], "C2–Si(s)": [1.9], "C2–Sc(s)": [2.4, 2.64], "C3–Sc(s)": [2.31, 2.53], "H4–Si(s)": [1.7], "H4–Sc(s)": [1.97, 2.11], "C5–Sc(s)": [2.57], "C7–Sc(s)": [2.56]}, "own_bonds_Å": {"C1–C2": 1.48, "C2–C3": 1.48, "C3–C5": 1.43, "C5–H6": 1.09, "C1–C7": 1.42, "C5–C7": 1.43, "C7–H8": 1.09}, "bader_charge_e": -2.8, "bader_charges_e": {"C1": -0.54, "C2": -1.06, "C3": -0.47, "H4": -0.46, "C5": -0.17, "H6": 0.01, "C7": -0.14, "H8": 0.02}, "work_function_eV": {"clean": 2.93, "with_it": 3.49}, "d_band_centre_of_the_bonded_atoms_when_clean_eV": 1.38, "largest_move_of_a_slab_atom_Å": 0.48, "wavenumbers_cm-1": "209i 147 201 250 267 380 548 617 685 733 790 809 843 849 958 994 1034 1113 1180 1201 1323 1356 3066 3084", "structure_Å": "C1 0.00 0.00 1.73; C2 1.19 -0.59 1.08; C3 2.43 -0.06 1.68; H4 3.16 1.04 0.68; C5 1.96 0.87 2.67; H6 2.61 1.47 3.31; C7 0.53 0.88 2.70; H8 -0.07 1.49 3.38; Sc(s) -1.27 -0.69 0.11; Sc(s) 1.18 1.70 0.37; Si(s) 1.37 -0.76 -0.81; Sc(s) 4.03 -0.63 0.12; Si(s) 3.90 2.07 -0.45"}}, "run_times": ["a search for a fragment's poses with the learned potential PET-MAD (72 atoms): 543 s on 16 vCPUs (Intel Xeon).", "a search for a step's saddles with the learned potential PET-MAD (72 atoms): 901 s on 16 vCPUs (AMD EPYC).", "rev-vdW-DF2 search for a saddle and its ends in our DFT code, with the learned potential PET-MAD choosing the steps (72 atoms): 356 s on 16 vCPUs (AMD EPYC).", "rev-vdW-DF2 relaxation of a slab in our DFT code (64 atoms): 66 s on 16 vCPUs (Intel Xeon).", "rev-vdW-DF2 single point on a slab in our DFT code, with a search for lower electronic states, 3 runs (64 to 72 atoms): 26 to 242 s each on 16 vCPUs (AMD EPYC, Intel Xeon).", "r²SCAN+rVV10 single point on a slab in our DFT code, with a search for lower electronic states, 2 runs (64 to 72 atoms): 99 to 114 s each on 16 vCPUs (AMD EPYC).", "optB88-vdW single point on a slab in our DFT code, with a search for lower electronic states, 2 runs (64 to 72 atoms): 34 to 45 s each on 16 vCPUs (AMD EPYC).", "RPBE single point on a slab in our DFT code, with a search for lower electronic states, 2 runs (64 to 72 atoms): 41 to 48 s each on 16 vCPUs (Intel Xeon).", "searches for saddles and their ends with a learned potential, and not DFT (72 atoms): 20 s on one shared H100.", "rev-vdW-DF2 force constants of an adsorbate by finite differences in our DFT code, 2 runs (72 atoms): 889 to 2,230 s each on 16 vCPUs (Intel Xeon)."]}